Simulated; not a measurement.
{"material": "amorphous B₅₂Si₄₈ oxide", "family": "silicate glasses and oxynitrides", "design": {"base": "B", "second": "Si", "second_percent": 48, "third": null, "third_percent": 0, "fourth": null, "fourth_percent": 0, "nitrogen": 0}, "nominal_atomic_percent": {"B": 18.98, "O": 63.5, "Si": 17.52}, "method": "One cell of this glass, which learned potentials quenched from the melt and DFT then relaxed. One cell's values scatter about the glass's. Springs kept the hot anions from pairing. So fast a quench leaves more disorder than a real glass has, and the composition may really crystallise or unmix. VASP then calculated the cells in r²SCAN+rVV10 at one k-point, without spin. A cell counts as relaxed if no force is over 0.15 eV/Å. A learned potential proposes how the ions follow a strain or a field, and directions in which it slides are pinned. That can leave one cell's modulus a fifth too high. The moduli are Voigt's averages, an upper bound. Neighbours are counted within 1.32 times the cation's usual distance to its three nearest anions, and their means are over the cations. The mean bond length averages each kind of bond's median. The formation energy is from the elements' crystals and molecules, whose runs had their own cutoff and k-meshes, with no correction. The electrons' responses are plain r²SCAN's. The spectrum is of independent electrons on a finer mesh, with the empty bands raised by HSE06's shift. Tauc's line is fitted where α is 30,000 to 200,000 per cm, and no gap is given where it ends well below the cells' lowest transitions. The index is at 633 nm, from ε∞ in a finite field, with that spectrum's dispersion.", "check_against_measurements": {"summary": "Against measurements on dense films and bulk glasses of oxides and oxynitrides, this method's mean error, and its root-mean-square error in a change, were: density 1% low and 5% (45 cases); Young's modulus 18% low and 21% (29 cases); index 1% high and 3% (34 cases); dielectric constant κ 3% low and 37% (76 cases); Tauc gap 13% low and 23% (31 cases, and 1 with no value). Over amorphous materials of all sorts, they were 1% high and 2% for 50 bond lengths, and 1% high and 13% for 53 coordination numbers. No formation energy or thermal conductivity was compared.", "properties": {"density": {"bar": "met", "least_change_taken_as_resolved": "12%"}, "Young's modulus": {"bar": "missed, with an error in a change of 21% (23% among films), against a bar of 11% and 64% for predicting no change", "least_change_taken_as_resolved": "26%"}, "refractive index": {"bar": "missed, with an error in a change of 4.1% among films, against a bar of 3.5% and 19% for predicting no change", "least_change_taken_as_resolved": "7%"}, "dielectric constant κ": {"bar": "missed, with an error in a change of 37% (45% among films), against a bar of 15% and 90% for predicting no change", "least_change_taken_as_resolved": "57%"}, "Tauc gap": {"bar": "missed, with an error in a change of 23%, against a bar of 9% and 39% for predicting no change", "least_change_taken_as_resolved": "26%"}, "mean bond length": {"bar": "missed, with an error in a change of 2.7% among films, against a bar of 2% and 22% for predicting no change", "least_change_taken_as_resolved": "4%"}, "mean coordination number": {"bar": "missed, with an error in a change of 13% (15% among films), against a bar of 10% and 69% for predicting no change", "least_change_taken_as_resolved": "17%"}}}, "atoms_in_the_cell": {"B": 18, "O": 61, "Si": 17}, "density_g_per_cm3": 1.998, "youngs_modulus_gpa": 33.075, "mean_coordination": 3.457, "mean_bond_length_angstrom": 1.508, "formation_energy_ev_per_atom": -2.755, "static_dielectric_constant": 3.52, "refractive_index": 1.452, "tauc_gap_ev": 8.137, "bulk_modulus_gpa": 22.615, "shear_modulus_gpa": 13.164, "electronic_dielectric_constant": 2.088, "hse06_gap_between_levels_at_gamma_ev": 7.449, "failures": [], "structure_from_the_learned_potential": {"cubic_cell_side_angstrom": 11.121, "positions_angstrom": {"B": [[4.928, 0.62, 8.728], [4.092, 6.598, 2.924], [5.421, 3.658, 4.633], [6.54, 1.006, 0.165], [10.922, 10.501, 2.714], [2.065, 3.688, 1.391], [9.667, 1.874, 10.766], [4.805, 6.061, 5.327], [8.846, 7.099, 0.155], [10.006, 1.965, 6.329], [1.439, 5.885, 0.202], [1.245, 2.143, 6.0], [9.25, 1.86, 4.104], [6.698, 2.182, 9.107], [7.366, 4.651, 3.355], [4.408, 7.963, 6.678], [4.059, 1.84, 3.803], [1.218, 6.395, 9.006]], "O": [[9.885, 10.75, 1.853], [9.302, 2.01, 0.949], [4.622, 2.558, 4.812], [5.166, 1.192, 0.265], [4.48, 2.09, 2.547], [2.978, 9.002, 11.068], [9.496, 7.478, 7.954], [3.001, 3.016, 0.617], [2.422, 9.537, 4.354], [5.122, 4.761, 5.367], [2.223, 1.846, 6.886], [7.281, 0.337, 1.108], [0.431, 9.595, 10.549], [3.618, 7.632, 2.185], [5.458, 1.876, 8.624], [10.007, 0.632, 10.284], [1.365, 3.159, 5.098], [1.477, 5.499, 10.009], [0.563, 5.963, 7.904], [7.207, 1.592, 10.245], [8.483, 4.964, 4.04], [9.285, 9.127, 5.924], [5.1, 6.812, 6.429], [11.083, 4.917, 3.727], [10.401, 2.378, 3.565], [9.703, 3.008, 10.029], [9.891, 7.288, 4.044], [6.02, 8.091, 9.463], [1.077, 0.464, 8.911], [5.53, 3.69, 0.685], [8.364, 1.22, 3.299], [7.102, 5.286, 2.169], [3.63, 0.366, 8.495], [1.577, 7.718, 9.138], [1.566, 3.08, 2.51], [9.232, 4.985, 8.416], [5.781, 6.276, 0.166], [4.229, 6.732, 4.265], [5.051, 9.037, 7.211], [3.61, 10.273, 2.146], [5.454, 8.859, 0.819], [3.084, 7.993, 6.401], [1.947, 10.327, 6.817], [7.643, 9.376, 7.877], [8.973, 1.942, 5.441], [9.908, 2.577, 7.522], [9.963, 5.631, 6.026], [9.795, 6.347, 0.031], [5.768, 10.702, 9.059], [7.486, 3.064, 8.453], [3.094, 0.898, 4.052], [1.644, 4.959, 1.17], [0.085, 1.386, 6.002], [0.604, 8.282, 5.716], [7.838, 7.927, 0.265], [1.253, 7.202, 0.553], [10.654, 9.785, 3.831], [1.086, 10.953, 2.513], [4.467, 5.42, 2.318], [6.508, 3.67, 3.805], [10.144, 10.008, 8.322]], "Si": [[8.716, 0.755, 1.783], [10.106, 6.034, 7.571], [9.163, 8.999, 7.532], [3.898, 8.946, 1.28], [5.72, 5.152, 1.317], [10.974, 10.726, 9.514], [9.861, 5.714, 4.427], [6.239, 7.797, 11.017], [1.535, 8.413, 10.616], [0.531, 3.401, 3.718], [9.067, 3.411, 8.614], [2.21, 0.478, 7.765], [2.019, 9.059, 5.843], [10.38, 8.604, 4.862], [6.129, 9.287, 8.382], [4.487, 2.475, 1.004], [2.526, 10.714, 3.266]]}}, "structure_relaxed_by_dft": {"cubic_cell_side_angstrom": 11.106, "positions_angstrom": {"B": [[4.88, 0.601, 8.774], [4.135, 6.579, 2.908], [5.454, 3.631, 4.657], [6.515, 0.966, 0.174], [10.936, 10.493, 2.691], [2.044, 3.654, 1.38], [9.602, 1.895, 10.769], [4.831, 6.063, 5.317], [8.941, 7.283, 11.016], [9.981, 1.924, 6.344], [1.501, 5.9, 0.235], [1.242, 2.108, 5.977], [9.192, 1.805, 4.134], [6.674, 2.158, 9.098], [7.397, 4.603, 3.35], [4.385, 7.938, 6.689], [4.071, 1.841, 3.818], [1.203, 6.417, 9.033]], "O": [[9.902, 10.752, 1.826], [9.231, 2.02, 0.972], [4.662, 2.52, 4.84], [5.137, 1.143, 0.289], [4.459, 2.148, 2.559], [2.978, 9.021, 11.069], [9.41, 7.482, 7.846], [2.964, 2.958, 0.607], [2.423, 9.522, 4.375], [5.119, 4.754, 5.341], [2.219, 1.821, 6.87], [7.269, 0.282, 1.099], [0.424, 9.625, 10.579], [3.642, 7.587, 2.144], [5.432, 1.845, 8.62], [9.945, 0.653, 10.281], [1.349, 3.113, 5.056], [1.534, 5.522, 10.022], [0.519, 5.983, 7.951], [7.177, 1.576, 10.245], [8.484, 4.99, 4.044], [9.266, 9.213, 5.899], [5.106, 6.805, 6.433], [11.076, 4.917, 3.705], [10.312, 2.393, 3.595], [9.636, 3.035, 10.033], [9.87, 7.3, 4.065], [6.041, 8.054, 9.44], [1.017, 0.487, 8.894], [5.496, 3.653, 0.638], [8.333, 1.146, 3.314], [7.143, 5.168, 2.125], [3.572, 0.371, 8.578], [1.554, 7.746, 9.154], [1.469, 3.031, 2.456], [9.17, 4.986, 8.38], [5.823, 6.244, 0.166], [4.292, 6.752, 4.246], [4.996, 9.027, 7.235], [3.659, 10.233, 2.183], [5.474, 8.831, 0.806], [3.06, 7.946, 6.398], [1.959, 10.294, 6.848], [7.593, 9.407, 7.838], [8.928, 1.851, 5.478], [9.907, 2.581, 7.517], [10.003, 5.597, 6.018], [9.959, 6.712, 10.667], [5.712, 10.659, 9.109], [7.463, 3.032, 8.431], [3.106, 0.894, 4.05], [1.709, 4.962, 1.194], [0.076, 1.352, 5.998], [0.578, 8.293, 5.732], [7.861, 7.924, 0.258], [1.282, 7.215, 0.594], [10.65, 9.789, 3.81], [1.124, 10.926, 2.498], [4.524, 5.392, 2.324], [6.554, 3.634, 3.846], [10.092, 9.978, 8.358]], "Si": [[8.69, 0.726, 1.785], [10.065, 6.038, 7.56], [9.115, 9.024, 7.5], [3.92, 8.926, 1.279], [5.744, 5.095, 1.295], [10.922, 10.728, 9.531], [9.868, 5.718, 4.428], [6.26, 7.767, 10.996], [1.524, 8.435, 10.635], [0.487, 3.38, 3.696], [9.035, 3.411, 8.591], [2.187, 0.474, 7.788], [2.01, 9.037, 5.86], [10.358, 8.633, 4.858], [6.096, 9.276, 8.384], [4.456, 2.443, 0.996], [2.551, 10.686, 3.275]]}}, "run_times": ["melt and quench on the learned potential PET-MAD-S 1.6, 6 runs (96 to 104 atoms): 3,014 to 6,203 s each on 4 vCPUs (AMD EPYC, Intel Xeon).", "r²SCAN+rVV10 relaxation in VASP, 6 runs (96 to 104 atoms): 310 to 1,153 s each on 16 vCPUs (AMD EPYC, Intel Xeon).", "r²SCAN response to a field in VASP, 4 runs (96 to 104 atoms): 764 to 1,649 s each on 16 vCPUs (AMD EPYC, Intel Xeon).", "r²SCAN+rVV10 force constants in VASP, 4 runs (96 to 104 atoms): 373 to 848 s each on 16 vCPUs (AMD EPYC, Intel Xeon).", "r²SCAN+rVV10 elastic constants in VASP, 6 runs (96 to 104 atoms): 636 to 1,137 s each on 16 vCPUs (AMD EPYC, Intel Xeon).", "HSE06 levels in VASP, 4 runs (96 to 104 atoms): 110 to 167 s each on 16 vCPUs (AMD EPYC, Intel Xeon).", "r²SCAN optical spectrum in VASP, 4 runs (96 to 104 atoms): 297 to 465 s each on 16 vCPUs (AMD EPYC, Intel Xeon).", "r²SCAN response to a field in VASP (again, by damped steps, as the Born charges had missed their sum rule), 3 runs (96 to 104 atoms): 1,152 to 2,399 s each on 16 vCPUs (Intel Xeon)."]}